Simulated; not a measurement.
{"formula": "Ba3Sr5Mo8O24", "space_group": "P222", "property": "Bader charges", "method": {"name": "r²SCAN+U (U = 2.7 eV on Mo), with Bader's analysis of the density", "program": "our DFT code", "known_error": "In our tests on over 100 crystals, our DFT code's and VASP's mean charges of an element differed by 0.01 e in the median, and by about 0.3 e at most, in perchlorates, where our DFT code's match a calculation with all the electrons."}, "notes": ["A Bader charge is not an oxidation state: in a salt it's usually smaller, and in an alloy it also counts how the atoms share the space.", "Our own script averages the atoms' charges, and gives any maximum of the density on a bond between two like atoms of a non-metal or metalloid to those atoms.", "The remaining notes are on the crystal's structure and ground state.", "The gap in r²SCAN+U may be too narrow, but a U on Mo or W can also open a gap in a crystal that is really a metal.", "r²SCAN+U can choose the wrong magnetic order, or give one to a crystal that really has none.", "With a U, an order of the d orbitals can distort a crystal far more than it really does."], "structure": {"cell": {"a": 7.925, "b": 8.153, "c": 8.157}, "sites": [["Ba", "1a", 0, 0, 0], ["Ba", "1b", 0.5, 0, 0], ["Ba", "1c", 0, 0.5, 0], ["Sr", "1d", 0, 0, 0.5], ["Sr", "1e", 0.5, 0.5, 0], ["Sr", "1f", 0.5, 0, 0.5], ["Sr", "1g", 0, 0.5, 0.5], ["Sr", "1h", 0.5, 0.5, 0.5], ["Mo", "4u", 0.251, 0.2513, 0.2529], ["Mo", "4u", 0.2507, 0.2512, 0.747], ["O", "4u", 0.0003, 0.2632, 0.7501], ["O", "4u", 0.2382, 0.0045, 0.7313], ["O", "4u", 0.2433, 0.2653, 0.496], ["O", "4u", 0.2577, 0.2449, 0.0052], ["O", "4u", 0.2686, 0.4953, 0.7575], ["O", "4u", 0.4998, 0.2376, 0.2622]], "relaxed_in": "r²SCAN+U (U = 2.7 eV on Mo)", "starting_structure": "a guess, made by putting other elements into another crystal's structure, and relaxing or resizing it with learned potentials"}, "values": {"mean_charges_e": {"Ba": 1.57, "Sr": 1.64, "Mo": 2.33, "O": -1.32}, "mean_basin_volumes_Å3": {"Ba": 21.0, "Sr": 16.3, "Mo": 10.2, "O": 12.6}}, "ground_state": {"method": "r²SCAN+U", "program": "our DFT code", "energy_above_hull_meV_per_atom": 7, "magnetic_order": "antiferromagnetic"}, "notes_on_the_results": {"notes": ["The remaining notes are on the crystal's structure and ground state.", "The crystal's structure is within 0.1 Å of space group Pmmm.", "The crystal's relaxation began in space group P4/mmm with 40 atoms in the primitive cell, and didn't keep that symmetry."]}, "run_times": {"this_property": ["Our DFT code, r²SCAN+U single point with Bader charges (40 atoms, 96 k-points, spin-polarised): 2.7 min on 16 vCPUs (AMD EPYC)."]}}